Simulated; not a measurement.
{"material": "Pm-3m NiAl(110) on P6/mmm YCu₅(10-10)", "family": "joints between two conductors", "design": {"substrate": "YCu5", "film": "NiAl", "fit": 1}, "method": "One abrupt interface between two stoichiometric slabs in vacuum, at 0 K, with the film strained to the substrate. Indices are on the axes of each space group's standard setting. Each crystal was relaxed beforehand in r²SCAN+rVV10 in VASP. The learned potential PET-MAD ranked its faces and endings, and with D3 chose the arrangement, and but for magnetic metals and some other magnets set the film's thinning and inner displacements and each slab's far face, which DFT holds as they are. r²SCAN+rVV10 in our DFT code (PAW, 480 eV, dipole correction) relaxed up to 6 Å on each side of the interface, and the same atoms of each slab alone, for up to three pairs of endings. The values are those of the pair with the highest work of separation less the cost of its two cuts, which is the potential's less what the bare slabs gain in DFT.", "check_against_measurements": {"summary": "The works were compared with published values for 30 pairs. The 6 pairs of solid elements, whose values rest on estimated surface energies, were 0.27 J/m² off (root mean square), but the 24 of a metal on a carbide, nitride or boride, mostly measured as liquid drops and then raised by 28% (the median by which the solid metals' calculated surface energies exceed their liquids' measured surface tensions), were 1.3 J/m² too high on average, and their differences hardly beat predicting none (1.15 against 1.26 J/m²). The work functions of 41 faces, nearly all of elements, were 0.31 eV off, and 0.11 eV too low on average. Works between other compounds, and the distance, are unchecked. About a fifth of the library was added after this comparison: most of its magnets, ordered alloys and semimetals, every crystal of over 24 atoms, and those with Pr, Nd or a noble gas.", "properties": {"work of separation": {"bar": "missed, with an error in a change of 1.18 J/m², against a bar of 0.45 and 1.44 for predicting no change", "least_change_taken_as_resolved": "1.45 J/m²"}, "contact potential": {"bar": "missed, with an error in a change of 0.41 eV, against a bar of 0.30 and 0.82 for predicting no change", "least_change_taken_as_resolved": "0.45 eV"}}}, "warnings": ["Nothing tests how far the two crystals would react in time, or whether this interface could be grown. Other faces, endings or oxygen contents can give very different values."], "substrate": {"formula": "YCu5", "space_group": "P6/mmm", "lattice_lengths_A": [4.995, 4.995, 4.01], "face": "(10-10)", "cells_in_the_ending": 1, "outer_planes_before_relaxing": "YCu, Cu at 1.4 Å, Cu₂ at 2.2 Å, Cu at 2.9 Å", "on_the_relaxed_bare_face": "each element's outermost atom lies at a depth of 0.0 Å for Cu and 0.0 Å for Y", "bare_work_function_eV": 3.4}, "film": {"formula": "NiAl", "space_group": "Pm-3m", "lattice_lengths_A": [2.857, 2.857, 2.857], "face": "(110)", "cells_in_the_ending": 1, "outer_planes_before_relaxing": "NiAl, NiAl at 2.0 Å", "on_the_relaxed_bare_face": "each element's outermost atom lies at a depth of 0.0 Å for Al and 0.2 Å for Ni", "note": "The lattice lengths are the unstrained crystal's, and the bare levels the strained film's.", "bare_work_function_eV": 4.91}, "fit": "7 cells of NiAl(110) on 4 of YCu₅(10-10), with [1-10] along [0001], in 80.1 Å² and 156 atoms; the film is strained by −0.1% and −0.8% in the plane and +0.3% along its normal", "values": {"work_of_separation_J_per_m2": 2.79, "shortest_distance_across_A": 2.39, "contact_potential_eV": 1.51}, "standard_errors": {}, "definitions": {"work_of_separation_J_per_m2": "The energy to part the interface into two relaxed slabs, with the film still strained.", "shortest_distance_across_A": "The shortest distance between an atom of the substrate and one of the film.", "contact_potential_eV": "The film's work function less the substrate's, on the bare faces that join."}, "search": ["the learned potential PET-MAD, with D3's dispersion, relaxed 32 placings of 2 pairs of endings, and has a work of separation of 3.05 J/m² for this one", "YCu₅ ends, before relaxing and in one cell of its face, in YCu, Cu at 1.4 Å, Cu₂ at 2.2 Å, Cu at 2.9 Å", "NiAl ends, before relaxing and in one cell of its face, in NiAl, NiAl at 2.0 Å"], "other_endings": ["in the same DFT with YCu₅ ending in Cu, Cu₂ at 0.7 Å, Cu at 1.4 Å, YCu at 2.9 Å, which ranks 0.11 J/m² behind: contact potential +0.56 eV and work of separation 2.68 J/m², with a bare work function of 4.35 eV for YCu₅ and Ni–Cu nearest across (its joined cell's furthest atom, of Cu, moved 0.56 Å)"], "bonding": "shortest distance across 2.39 Å (Al–Cu, the film's atom first); contacts within 1.17 times their covalent radii and 0.7 Å of both atoms' shortest: Al–Cu 7.5 per nm² at 2.39–2.59 Å, Ni–Y 8.7 per nm² at 2.58–3.22 Å, Ni–Cu 8.7 per nm² at 2.81–2.99 Å, Al–Y 7.5 per nm² at 3.12–3.21 Å", "structure": {"cell_A": [[4.01, 0.0, 0.0], [0.0, 19.979, 0.0], [0.0, 0.0, 38.4]], "symbols": "Cu Cu Cu Cu Y Cu Cu Cu Cu Cu Y Cu Cu Cu Cu Cu Y Cu Cu Cu Cu Cu Y Cu Cu Cu Cu Cu Y Cu Cu Cu Cu Cu Y Cu Cu Cu Cu Cu Y Cu Cu Cu Cu Cu Y Cu Cu Cu Cu Cu Y Cu Cu Cu Cu Cu Y Cu Cu Cu Cu Cu Y Cu Cu Cu Cu Cu Y Cu Ni Al Ni Al Ni Al Ni Al Ni Al Ni Al Ni Al Ni Al Ni Al Ni Al Ni Al Ni Al Ni Al Ni Al Ni Al Ni Al Ni Al Ni Al Ni Al Ni Al Ni Al Ni Al Ni Al Ni Al Ni Al Ni Al Ni Al Ni Al Ni Al Ni Al Ni Al Ni Al Ni Al Ni Al Ni Al Ni Al Ni Al Ni Al Ni Al Ni Al Ni Al Ni Al", "substrate_atoms": 72, "positions_from_the_learned_potential_A": [[4.0, 19.98, 7.34], [2.0, 1.2, 8.03], [2.0, 3.79, 8.03], [4.01, 2.5, 8.51], [4.0, 0.0, 10.05], [2.0, 2.5, 10.09], [0.0, 2.5, 11.52], [2.01, 3.75, 12.22], [2.01, 1.25, 12.22], [0.0, 4.99, 12.94], [0.01, 2.49, 14.39], [2.01, 19.98, 14.4], [0.0, 0.0, 15.81], [2.01, 1.27, 16.61], [2.01, 3.77, 16.56], [4.01, 2.54, 17.28], [4.01, 19.98, 18.6], [2.0, 2.71, 18.82], [4.0, 4.99, 7.34], [2.0, 6.2, 8.03], [2.0, 8.79, 8.03], [4.01, 7.49, 8.51], [4.0, 5.0, 10.05], [2.0, 7.49, 10.09], [0.0, 7.49, 11.52], [2.01, 8.74, 12.22], [2.01, 6.24, 12.22], [0.0, 9.99, 12.94], [0.02, 7.47, 14.31], [2.01, 4.98, 14.38], [0.0, 5.0, 15.77], [2.01, 6.27, 16.54], [2.01, 8.74, 16.4], [0.01, 7.52, 17.11], [4.01, 5.12, 18.58], [2.02, 7.78, 18.68], [4.0, 9.99, 7.34], [2.0, 11.19, 8.03], [2.0, 13.78, 8.03], [4.01, 12.49, 8.51], [4.0, 9.99, 10.05], [2.0, 12.49, 10.09], [0.0, 12.49, 11.52], [2.01, 13.74, 12.22], [2.01, 11.24, 12.22], [0.0, 14.98, 12.94], [4.0, 12.51, 14.32], [2.01, 9.99, 14.31], [0.0, 9.99, 15.64], [2.01, 11.23, 16.42], [2.0, 13.7, 16.56], [0.0, 12.44, 17.13], [0.0, 9.97, 18.42], [2.01, 12.14, 18.71], [4.0, 14.98, 7.34], [2.0, 16.19, 8.03], [2.0, 18.78, 8.03], [4.01, 17.48, 8.51], [4.0, 14.99, 10.05], [2.0, 17.48, 10.09], [0.0, 17.48, 11.52], [2.01, 18.73, 12.22], [2.01, 16.23, 12.22], [0.0, 19.98, 12.94], [4.01, 17.49, 14.4], [2.01, 14.99, 14.38], [4.01, 14.97, 15.78], [2.0, 16.2, 16.57], [2.0, 18.7, 16.61], [4.01, 17.43, 17.29], [4.0, 14.85, 18.59], [2.0, 17.29, 18.82], [2.0, 0.03, 30.92], [4.0, 1.45, 31.06], [4.0, 0.03, 28.94], [2.0, 1.45, 28.99], [2.0, 0.03, 26.97], [4.0, 1.45, 26.96], [4.0, 0.03, 24.95], [2.0, 1.45, 24.97], [2.0, 0.03, 22.99], [4.0, 1.5, 22.96], [4.0, 0.03, 21.17], [2.0, 1.4, 20.9], [2.0, 2.88, 30.92], [4.0, 4.31, 31.06], [4.0, 2.88, 28.94], [2.0, 4.31, 28.99], [2.0, 2.88, 26.97], [4.0, 4.31, 26.96], [4.0, 2.88, 24.97], [2.0, 4.3, 24.97], [2.0, 2.85, 22.97], [4.0, 4.23, 22.94], [4.0, 2.82, 20.71], [2.0, 4.24, 20.91], [2.0, 5.74, 30.92], [4.0, 7.16, 31.06], [4.0, 5.73, 28.94], [2.0, 7.16, 28.99], [2.0, 5.73, 26.97], [4.0, 7.16, 26.96], [4.0, 5.73, 24.93], [2.0, 7.18, 24.95], [2.0, 5.7, 22.98], [4.0, 7.19, 22.95], [4.0, 5.67, 21.13], [1.99, 7.04, 20.93], [2.0, 8.59, 30.92], [4.0, 10.02, 31.06], [4.0, 8.59, 28.94], [2.0, 10.02, 28.99], [2.0, 8.59, 26.97], [4.0, 10.02, 26.96], [4.0, 8.61, 24.92], [2.0, 10.02, 24.92], [2.0, 8.6, 22.89], [4.0, 10.02, 22.79], [4.0, 8.48, 20.8], [2.0, 10.03, 20.81], [2.0, 11.44, 30.92], [4.0, 12.87, 31.06], [4.0, 11.44, 28.94], [2.0, 12.87, 28.99], [2.0, 11.44, 26.97], [4.0, 12.87, 26.96], [4.0, 11.42, 24.93], [2.0, 12.86, 24.95], [2.0, 11.43, 22.9], [4.0, 12.84, 22.95], [4.0, 11.56, 20.77], [2.0, 13.0, 20.93], [2.0, 14.3, 30.92], [4.0, 15.73, 31.06], [4.0, 14.3, 28.94], [2.0, 15.73, 28.99], [2.0, 14.3, 26.97], [4.0, 15.72, 26.96], [4.0, 14.3, 24.93], [2.0, 15.73, 24.97], [2.0, 14.34, 22.99], [4.0, 15.81, 22.95], [4.0, 14.36, 21.15], [2.0, 15.79, 20.91], [2.0, 17.15, 30.92], [4.0, 18.58, 31.06], [4.0, 17.15, 28.94], [2.0, 18.58, 28.99], [2.0, 17.15, 26.97], [4.0, 18.58, 26.96], [4.0, 17.16, 24.98], [2.0, 18.58, 24.97], [2.0, 17.18, 22.97], [4.0, 18.54, 22.96], [4.0, 17.21, 20.7], [2.0, 18.63, 20.9]], "relaxed_positions_A": [[4.0, 19.98, 7.34], [2.0, 1.2, 8.03], [2.0, 3.79, 8.03], [4.01, 2.5, 8.51], [4.0, 0.0, 10.05], [2.0, 2.5, 10.09], [0.0, 2.5, 11.52], [2.01, 3.75, 12.22], [2.01, 1.25, 12.22], [0.0, 4.99, 12.94], [0.0, 2.49, 14.39], [2.0, 19.98, 14.41], [-0.0, 0.0, 15.82], [2.0, 1.27, 16.64], [2.0, 3.79, 16.59], [4.01, 2.55, 17.27], [4.01, 19.98, 18.62], [2.0, 2.7, 18.84], [4.0, 4.99, 7.34], [2.0, 6.2, 8.03], [2.0, 8.79, 8.03], [4.01, 7.49, 8.51], [4.0, 5.0, 10.05], [2.0, 7.49, 10.09], [0.0, 7.49, 11.52], [2.01, 8.74, 12.22], [2.01, 6.24, 12.22], [0.0, 9.99, 12.94], [0.0, 7.47, 14.31], [2.01, 4.99, 14.39], [-0.0, 5.02, 15.78], [2.0, 6.28, 16.57], [2.01, 8.76, 16.43], [0.0, 7.53, 17.12], [4.01, 5.13, 18.6], [2.01, 7.8, 18.7], [4.0, 9.99, 7.34], [2.0, 11.19, 8.03], [2.0, 13.78, 8.03], [4.01, 12.49, 8.51], [4.0, 9.99, 10.05], [2.0, 12.49, 10.09], [0.0, 12.49, 11.52], [2.01, 13.74, 12.22], [2.01, 11.24, 12.22], [0.0, 14.98, 12.94], [4.01, 12.51, 14.32], [2.01, 9.99, 14.32], [0.0, 9.99, 15.66], [2.01, 11.22, 16.45], [2.0, 13.7, 16.58], [0.0, 12.44, 17.14], [-0.0, 9.98, 18.45], [2.01, 12.14, 18.73], [4.0, 14.98, 7.34], [2.0, 16.19, 8.03], [2.0, 18.78, 8.03], [4.01, 17.48, 8.51], [4.0, 14.99, 10.05], [2.0, 17.48, 10.09], [0.0, 17.48, 11.52], [2.01, 18.73, 12.22], [2.01, 16.23, 12.22], [0.0, 19.98, 12.94], [4.01, 17.48, 14.39], [2.0, 14.98, 14.39], [4.01, 14.96, 15.79], [2.0, 16.19, 16.6], [2.0, 18.72, 16.64], [4.01, 17.43, 17.28], [4.01, 14.86, 18.6], [2.0, 17.3, 18.84], [2.0, 0.03, 30.98], [4.0, 1.45, 31.13], [4.0, 0.02, 29.01], [2.0, 1.45, 29.06], [2.0, 0.02, 27.03], [4.0, 1.45, 27.03], [4.0, 0.03, 24.99], [2.0, 1.46, 25.02], [2.0, 0.02, 23.03], [4.0, 1.5, 23.0], [4.0, 0.02, 21.21], [2.0, 1.4, 20.93], [2.0, 2.88, 30.98], [4.0, 4.31, 31.13], [4.0, 2.88, 29.01], [2.0, 4.31, 29.06], [2.0, 2.88, 27.03], [4.0, 4.31, 27.03], [4.0, 2.87, 25.03], [2.0, 4.3, 25.02], [2.0, 2.86, 22.99], [4.0, 4.23, 22.99], [4.0, 2.82, 20.8], [2.0, 4.24, 20.93], [2.0, 5.73, 30.98], [4.0, 7.16, 31.13], [4.0, 5.73, 29.01], [2.0, 7.16, 29.06], [2.0, 5.73, 27.03], [4.0, 7.16, 27.03], [4.0, 5.73, 24.98], [2.0, 7.18, 25.0], [2.0, 5.7, 23.02], [4.0, 7.19, 23.0], [4.0, 5.68, 21.17], [2.0, 7.04, 20.96], [2.0, 8.59, 30.98], [4.0, 10.02, 31.13], [4.0, 8.59, 29.01], [2.0, 10.02, 29.06], [2.0, 8.59, 27.03], [4.0, 10.02, 27.03], [4.0, 8.62, 24.97], [2.0, 10.02, 24.97], [2.0, 8.61, 22.93], [4.0, 10.02, 22.82], [4.0, 8.44, 20.83], [2.0, 10.02, 20.85], [2.0, 11.44, 30.98], [4.0, 12.87, 31.13], [4.0, 11.44, 29.01], [2.0, 12.87, 29.06], [2.0, 11.44, 27.03], [4.0, 12.87, 27.03], [4.0, 11.41, 24.98], [2.0, 12.85, 25.0], [2.0, 11.43, 22.93], [4.0, 12.83, 22.99], [4.0, 11.6, 20.81], [2.0, 12.99, 20.96], [2.0, 14.3, 30.98], [4.0, 15.72, 31.13], [4.0, 14.3, 29.01], [2.0, 15.72, 29.06], [2.0, 14.3, 27.03], [4.0, 15.72, 27.03], [4.0, 14.29, 24.98], [2.0, 15.73, 25.02], [2.0, 14.33, 23.02], [4.0, 15.8, 22.99], [4.0, 14.36, 21.18], [2.0, 15.78, 20.93], [2.0, 17.15, 30.98], [4.0, 18.58, 31.13], [4.0, 17.15, 29.01], [2.0, 18.58, 29.06], [2.0, 17.15, 27.03], [4.0, 18.58, 27.03], [4.0, 17.16, 25.03], [2.0, 18.57, 25.02], [2.0, 17.17, 22.99], [4.0, 18.53, 23.0], [4.0, 17.2, 20.8], [2.0, 18.63, 20.93]], "largest_force_eV_per_A": 0.025}, "run_times": ["structure search with the learned potential PET-MAD and D3 (156 atoms): 155 s on 16 vCPUs (Intel Xeon).", "r²SCAN+rVV10 relaxation of a slab in our DFT code, 5 runs (72 to 156 atoms): 91 to 1,123 s each on 16 vCPUs (Intel Xeon).", "r²SCAN+rVV10 single point of a slab in our DFT code, 5 runs (72 to 156 atoms): 98 to 540 s each on 16 vCPUs (Intel Xeon)."]}